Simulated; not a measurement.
{"formula": "Hf3Sn", "space_group": "Pm-3m", "property": "Bader charges", "method": {"name": "r²SCAN, with Bader's analysis of the density", "program": "our DFT code", "known_error": "In our tests on over 100 crystals, our DFT code's and VASP's mean charges of an element differed by 0.01 e in the median, and by about 0.3 e at most, in perchlorates, where our DFT code's match a calculation with all the electrons."}, "notes": ["A Bader charge is not an oxidation state: in a salt it's usually smaller, and in an alloy it also counts how the atoms share the space.", "Our own script averages the atoms' charges, and gives any maximum of the density on a bond between two like atoms of a non-metal or metalloid to those atoms.", "Electrons between the atoms, as in an electride, count as an atom's unless the density has a maximum there.", "The values leave out spin–orbit coupling."], "values": {"mean_charges_e": {"Hf": 0.51, "Sn": -1.54}, "mean_basin_volumes_Å3": {"Hf": 19.3, "Sn": 28.3}}, "structure": {"cell": {"a": 4.416}, "sites": [["Hf", "3c", 0, 0.5, 0.5], ["Sn", "1a", 0, 0, 0]], "relaxed_in": "r²SCAN", "starting_structure": "a calculated one from the Materials Project"}, "ground_state": {"method": "r²SCAN", "program": "our DFT code", "energy_above_hull_meV_per_atom": 23, "magnetic_order": "none"}, "notes_on_the_results": {"notes": ["The remaining notes are on the crystal's structure and ground state.", "Another structure of this formula, one from the Materials Project in space group I4/mmm, lies 8 meV per atom below the crystal."]}, "run_times": {"this_property": ["Our DFT code, r²SCAN single point with Bader charges (4 atoms, 2,916 k-points): 16 s on 4 vCPUs (AMD EPYC)."]}}